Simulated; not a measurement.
{"formula": "AgPb5Br12", "space_group": "C2/m", "property": "refractive index and optical absorption", "method": {"name": "r²SCAN+rVV10 by independent particles, moved to HSE06's gap, without excitons, local fields, phonons or spin–orbit coupling", "program": "dft", "known_error": "We have no test on magnets, and in our tests on 54 other crystals with direct gaps over 1.2 eV, it missed the refractive index measured below the gap by 3% on average."}, "notes": ["In a magnet one shift for all transitions is crude, and those within an ion's own shell, which colour many such crystals, are missing. Local fields would lower the index and the absorption most for light polarised perpendicular to its layers. In our tests on four layered semiconductors, that index less the one within the layers was 0.2 to 0.6 too high, so a large birefringence may be half the real one, and a small one many times too small or of the wrong sign. If p, d or f levels of Pb form a band edge, spin–orbit coupling mixes them, which can brighten a weak or forbidden transition, though not one that parity forbids, and can shrink the spread between polarisations.", "Spin–orbit coupling, which is left out, narrows the band gap by an estimated 0.06 eV, and may move the onsets by as much.", "The onsets share the error of HSE06's gap. We have no test on such magnets, and in our tests on 44 magnetic insulators of 3d metals HSE06 missed the measured gap by 0.7 eV on average.", "The remaining notes are on the crystal's structure and ground state.", "Without a U, the gap in r²SCAN+rVV10 of a compound with moments on an open d shell can be several times too narrow.", "r²SCAN+rVV10 can choose the wrong magnetic order, or give one to a crystal that really has none."], "caution": "The crystal's structure or ground state is in some doubt; see the notes after the results.", "structure": {"cell": {"a": 7.582, "b": 12.984, "c": 12.769, "beta": 103.51}, "sites": [["Ag", "2a", 0, 0, 0], ["Pb", "2d", 0, 0.5, 0.5], ["Pb", "4g", 0, 0.3398, 0], ["Pb", "4h", 0, 0.1667, 0.5], ["Br", "4i", 0.1158, 0, 0.3654], ["Br", "4i", 0.2902, 0, 0.8637], ["Br", "8j", 0.1957, 0.1437, 0.121], ["Br", "8j", 0.1136, 0.3324, 0.3618]], "relaxed_in": "r²SCAN+rVV10", "starting_structure": "a calculated one from the Alexandria database"}, "values": {"refractive_index_at_long_wavelengths": 2.29, "electronic_permittivity": 5.24, "refractive_index_at_589_nm": 2.37, "refractive_index_at_589_nm_by_polarisation": {"at 32° from c": 2.24, "along b": 2.35, "at 46° from a": 2.51}, "birefringence_at_long_wavelengths": 0.199, "birefringence_at_589_nm": 0.271, "abbe_number": null, "onset_of_direct_absorption_at_1_per_μm_eV": 1.02, "onset_above_band_gap_eV": 0.0, "onset_of_direct_absorption_at_10_per_μm_eV": 4.3, "direct_absorption_at_589_nm_per_μm": 3.2, "efficiency_of_an_ideal_solar_cell_0.5_μm_thick_by_direct_absorption_percent": 27.8}, "ground_state": {"method": "r²SCAN+rVV10", "program": "dft", "energy_above_hull_meV_per_atom": 51, "magnetic_order": "antiferromagnetic", "kind_of_order_is_decided_in_this_method": false}, "notes_on_the_results": {"notes": ["Every transition is moved up by 0.50 eV, which makes the least direct gap 1.02 eV, as in HSE06. That is also its band gap. The calculated cell, of 36 atoms, is nearly 6 copies of a smaller one, whose bands it folds together, so the least direct gap here may be an indirect gap of that smaller cell.", "The transition across r²SCAN+rVV10's least direct gap is weak: its Kane energy 2|p|²/m is 0.05 eV, as a mean over polarisations. No transition at that point up to 3.0 eV higher has a mean Kane energy of 1 eV.", "Some polarisation reaches 1 per μm at 1.02 eV, and each has done so by 1.20 eV. But they don't all reach it at once until 1.36 eV.", "Up to 8 eV, the mean ε₂, smoothed by 0.1 eV, has peaks of 1.0 at 1.4 eV, 1.3 at 2.4 eV and 12 at 5.7 eV.", "Light of 589 nm lies above the direct gap, so the index there is the real part of a complex one, which we haven't tested and which can change fast with the wavelength. The mean index doesn't rise from 656 nm to 486, where it is 2.27 and 2.24, so it has no Abbe number.", "Sunlight (AM1.5G) offers 47.0 mA/cm² above the band gap of 1.02 eV, of which a film 500 nm thick on a mirror, with no reflection at its front, absorbs 41.4. With only the radiative loss of a perfect absorber with that gap, a film's efficiency would be 27.8%.", "The remaining notes are on the crystal's structure and ground state.", "The crystal's relaxation moved far from the starting structure.", "The magnetic order is undecided, since the lowest states are too close to rank with confidence. The spins lie 7.5 Å or more apart and hardly couple, so they would be paramagnetic at all but the lowest temperatures.", "The ground state's band edges weren't searched for again with spin–orbit coupling, so its gap with that may be too wide."]}, "run_times": {"this_property": ["HSE06 single point with band energies (36 atoms, 9 k-points, bands at 7 k-points, spin-polarised): 1.9 min on 32 vCPUs (Intel Xeon).", "r²SCAN+rVV10 single point with independent-particle optics (36 atoms, 42 k-points, 381 bands, k·p interpolation between the k-points, spin-polarised): 9.2 min on 16 vCPUs (Intel Xeon).", "r²SCAN+rVV10 single point with independent-particle optics (36 atoms, 42 k-points, 1 k-point for the optics, 59 empty bands, spin-polarised): 2.4 min on 16 vCPUs (Intel Xeon).", "Together these used 4.1 vCPU-hours."]}}